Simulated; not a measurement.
{"formula": "Sr4Cu2O7", "space_group": "P2_1/c", "property": "point defect", "of": {"defect": "F on O's site", "site": ["O", "4e", 0.3081, 0.7277, 0.1892]}, "method": {"name": "r²SCAN supercell at one k-point, searched from several starting structures in PBEsol, corrected for its size, and set against HSE06's band edges", "program": "VASP 6.6.1, with our DFT code for the band edges and the permittivity, and pydefect 0.10.1 for the correction"}, "notes": ["The remaining notes are on the crystal's structure and ground state.", "In our tests on oxides and fluorides of Cu or Ag that is beyond divalent, the gap in r²SCAN was typically 45 to 65% narrower than HSE06's, which may itself be too wide."], "caution": "Some of these results are doubtful; see the notes after them.", "values": {"host_band_gap_eV": 2.17, "stable_charges": [1, 0], "further_charges_may_be_stable": true, "transition_levels": [{"charges": "+1/0", "above_valence_band_eV": 1.27, "below_conduction_band_eV": 0.9}], "formation_energy_with_fermi_level_at_valence_band_top_eV": {"+1": -0.59, "0": 0.68, "-1": 3.45}, "formation_energy_with_fermi_level_in_mid_gap_eV": 0.49, "growth_for_these_energies": {"chemical_potentials_from_elements_at_0_K_eV": {"F": -3.69, "O": -0.77}, "in_equilibrium_with": ["solid SrCu₂O₄ (structure by analogy)", "solid Sr₂CuO₃ from the Materials Project", "solid SrF₂ from the Materials Project"]}, "unpaired_electrons": {"+1": 0, "0": 1}, "capture_of_a_carrier": {"charge_before": 0, "captures": "hole", "zero_phonon_line_eV": 1.27, "relaxation_energy_eV": 0.34, "mean_phonon_energy_meV": 47, "huang_rhys_factor": 7.2, "classical_barrier_to_nonradiative_capture_eV": 0.64, "emission_peak_if_radiative_eV": 0.93, "emission_width_at_300_K_eV": 0.35}}, "structure": {"cell": {"a": 6.711, "b": 5.449, "c": 10.74, "beta": 113.7}, "sites": [["Sr", "4e", 0.2876, 0.2247, 0.2051], ["Sr", "4e", 0.2876, 0.7339, 0.4397], ["Cu", "4e", 0.0006, 0.2437, 0.3831], ["O", "2a", 0, 0, 0], ["O", "4e", 0.0007, 0.5066, 0.7749], ["O", "4e", 0.3081, 0.7277, 0.1892], ["O", "4e", 0.3092, 0.2361, 0.4646]], "relaxed_in": "r²SCAN", "starting_structure": "a calculated one from the Materials Project"}, "ground_state": {"method": "r²SCAN", "program": "our DFT code", "energy_above_hull_meV_per_atom": 0, "magnetic_order": "none"}, "notes_on_the_results": {"notes": ["Charges from +1 to −1 were calculated, in a supercell of 104 atoms whose images lie 10.9 Å apart. There, at one mean-value k-point, away from Γ, VASP relaxed eleven defect structures with PBEsol, and then, with r²SCAN, the best at each charge that the defect held. A relaxation stops, often at its first step in the second functional, once it is predicted to gain under 4 meV more in the first or 8 meV in the second, and that gain is counted. One that runs out of steps may have up to 50 meV left. The size correction (after Kumagai and Oba) uses a static permittivity of 11.6 to 16.5 by axis. Of three sites it is on the one that is lowest at a charge of +1, by 0.31 and 0.52 eV in PBEsol. Its other charges were started only there, and on another site its levels may differ. Of the four sites that O has, only three were calculated.", "Aligned by the mean electrostatic potential, HSE06's valence-band top lies 0.77 eV below r²SCAN's, and its conduction-band bottom 0.35 eV above r²SCAN's, whose gap is 1.05 eV with the supercell's settings. Unless it is said below, a deep level stays put while those edges move, so its depth changes by that edge's shift.", "At a charge of +1, it has 1 Cu at 2.15 Å and 5 Sr at 2.45 to 2.83 Å, where O had 1 Cu at 1.90 Å and 5 Sr at 2.48 to 2.75 Å. At a charge of 0, with one unpaired electron and 49% of the atoms' spin on one Cu, it has 1 Cu at 2.32 Å, 5 Sr at 2.37 to 2.87 Å and 2 O at 2.76 to 2.79 Å, where O had 1 Cu at 1.90 Å, 5 Sr at 2.48 to 2.75 Å and 2 O at 2.59 to 2.69 Å.", "By these energies the crystal can't form from O₂ at 1000 K and 1 bar (−1.10 eV for O), so the growth that needs the least of that gas is taken, whether or not it is the best.", "At a charge of 0 the defect can capture a hole from the valence-band top, which frees 1.27 eV. The atoms then move, by 1.8 amu^½ Å in mass-weighted distance, and give 0.34 eV to phonons, so the emission peaks at 0.93 eV. Of that relaxation, 0.10 eV is the correction for the cell's size, mostly for the ions' polarisation beyond it. The motion and its forces are only those within the cell. By the forces that set off that motion, the phonons' mean energy is 47 meV, and so the Huang–Rhys factor is 7.2. That makes the band 0.30 eV wide at half its height in the cold, and 0.35 eV at 300 K. The two states' parabolas cross 0.64 eV up, which is the classical barrier to capture without light. Any error in HSE06's gap passes into these energies. Stiff modes rule the phonons' mean energy, so the Huang–Rhys factor is a lower bound. In our tests in GaN, this method's emission peaks were 0.15 to 0.9 eV too low.", "At a charge of −1 the extra electrons spread widely from each of the search's usual starting structures that settled in PBEsol, whose conduction band lies too low. So three distorted starting structures were relaxed again at a k-point where that band lies 0.08 eV higher. None gave a settled structure with those electrons localised in the gap. A DX centre isn't ruled out.", "With the Fermi level less than 0.59 eV above the valence-band top its energy is below zero, so it would form until it had pushed the Fermi level back. The supercell's shape and volume were held, and the strain around this F reaches its images, so the formation energies may be too high or too low.", "At a charge of −1, where it isn't stable, the last carriers may be the band's own, which only so small a cell holds near the defect. Only the nearest neighbours are listed, so longer bonds may be left out."], "on_the_method": {"known_error": "Twenty donors' levels were 0.15 eV from measured ones on average, but the seven deeper than 0.1 eV were 0.4 off and the worst 1.4; formation energies were 0.5 eV off for Schottky and Frenkel pairs, nearly all in halides, and a like calculation of neutral oxygen vacancies was 0.8 eV off."}}, "run_times": {"this_property": ["Our DFT code, r²SCAN single point (26 atoms, 36 k-points): 17 s on 4 vCPUs (AMD EPYC).", "Our DFT code, HSE06 single point with band energies (26 atoms, 50 k-points, bands at 5 k-points): 6.5 min on 16 vCPUs (AMD EPYC).", "Our DFT code, r²SCAN single point with band energies (26 atoms, 64 k-points, bands at 4 k-points): 11 s on 16 vCPUs (Intel Xeon).", "Our DFT code, r²SCAN DFPT Γ-point phonons, permittivity and Born charges with their ground state (26 atoms, 72 k-points, further k-points of its own for the field's response): 2.9 min on 16 vCPUs (AMD EPYC).", "pydefect, finite-size charge corrections, 13 runs: 2 to 8 s each on 4 vCPUs (AMD EPYC), summing to 42 s.", "Its runs, timed or not, include those on the perfect crystal, and any on an element, but not those behind its hull of competing phases."]}}